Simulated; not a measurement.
{"material": "amorphous Si₈₁B₁₉ oxynitride with 31% N", "family": "silicate glasses and oxynitrides", "design": {"base": "Si", "second": "B", "second_percent": 19, "third": null, "third_percent": 0, "fourth": null, "fourth_percent": 0, "nitrogen": 31}, "nominal_atomic_percent": {"B": 7.17, "N": 19.3, "O": 42.96, "Si": 30.57}, "method": "One cell of this glass, which learned potentials quenched from the melt and DFT then relaxed. One cell's values scatter about the glass's. Springs kept the hot anions from pairing. So fast a quench leaves more disorder than a real glass has, and the composition may really crystallise or unmix. VASP then calculated the cells in r²SCAN+rVV10 at one k-point, without spin. A cell counts as relaxed if no force is over 0.15 eV/Å. A learned potential proposes how the ions follow a strain or a field, and directions in which it slides are pinned. That can leave one cell's modulus a fifth too high. The moduli are Voigt's averages, an upper bound. Neighbours are counted within 1.32 times the cation's usual distance to its three nearest anions, and their means are over the cations. The mean bond length averages each kind of bond's median. The formation energy is from the elements' crystals and molecules, whose runs had their own cutoff and k-meshes, with no correction. The electrons' responses are plain r²SCAN's. The spectrum is of independent electrons on a finer mesh, with the empty bands raised by HSE06's shift. Tauc's line is fitted where α is 30,000 to 200,000 per cm, and no gap is given where it ends well below the cells' lowest transitions. The index is at 633 nm, from ε∞ in a finite field, with that spectrum's dispersion.", "check_against_measurements": {"summary": "Against measurements on dense films and bulk glasses of oxides and oxynitrides, this method's mean error, and its root-mean-square error in a change, were: density 1% low and 5% (45 cases); Young's modulus 18% low and 21% (29 cases); index 1% high and 3% (34 cases); dielectric constant κ 3% low and 37% (76 cases); Tauc gap 13% low and 23% (31 cases, and 1 with no value). Over amorphous materials of all sorts, they were 1% high and 2% for 50 bond lengths, and 1% high and 13% for 53 coordination numbers. No formation energy or thermal conductivity was compared.", "properties": {"density": {"bar": "met", "least_change_taken_as_resolved": "12%"}, "Young's modulus": {"bar": "missed, with an error in a change of 21% (23% among films), against a bar of 11% and 64% for predicting no change", "least_change_taken_as_resolved": "26%"}, "refractive index": {"bar": "missed, with an error in a change of 4.1% among films, against a bar of 3.5% and 19% for predicting no change", "least_change_taken_as_resolved": "7%"}, "dielectric constant κ": {"bar": "missed, with an error in a change of 37% (45% among films), against a bar of 15% and 90% for predicting no change", "least_change_taken_as_resolved": "45%"}, "Tauc gap": {"bar": "missed, with an error in a change of 23%, against a bar of 9% and 39% for predicting no change", "least_change_taken_as_resolved": "26%"}, "mean bond length": {"bar": "missed, with an error in a change of 2.7% among films, against a bar of 2% and 22% for predicting no change", "least_change_taken_as_resolved": "4%"}, "mean coordination number": {"bar": "missed, with an error in a change of 13% (15% among films), against a bar of 10% and 69% for predicting no change", "least_change_taken_as_resolved": "17%"}}}, "caution": "Some of these results are doubtful; see the notes after them.", "atoms_in_the_cell": {"B": 7, "N": 19, "O": 44, "Si": 31}, "density_g_per_cm3": 2.502, "youngs_modulus_gpa": 118.643, "mean_coordination": 3.763, "mean_bond_length_angstrom": 1.628, "formation_energy_ev_per_atom": -2.272, "bulk_modulus_gpa": 76.902, "shear_modulus_gpa": 47.729, "failures": [], "structure_from_the_learned_potential": {"cubic_cell_side_angstrom": 10.835, "positions_angstrom": {"B": [[5.76, 7.796, 1.144], [6.518, 7.024, 5.576], [10.014, 5.494, 4.711], [10.311, 1.875, 6.59], [7.955, 6.042, 3.587], [0.185, 8.202, 0.487], [9.073, 2.963, 10.244]], "N": [[10.374, 0.535, 10.334], [9.94, 7.701, 6.106], [0.325, 1.905, 5.424], [9.399, 6.4, 3.697], [0.03, 9.031, 1.444], [7.003, 3.251, 4.805], [3.78, 1.193, 8.033], [9.019, 5.09, 5.749], [5.994, 2.396, 2.272], [8.261, 3.422, 9.095], [5.07, 7.222, 5.655], [9.001, 2.428, 6.579], [1.665, 3.532, 3.374], [4.508, 2.016, 0.017], [7.392, 4.978, 2.64], [7.304, 7.122, 6.758], [8.272, 0.586, 8.489], [0.516, 4.997, 4.891], [3.668, 3.807, 9.355]], "O": [[0.632, 9.939, 6.085], [6.467, 2.448, 7.331], [5.581, 8.21, 2.409], [10.436, 3.165, 10.196], [3.382, 5.062, 4.895], [5.09, 7.672, 8.492], [1.089, 2.122, 1.263], [1.344, 5.277, 8.789], [3.023, 8.915, 2.617], [3.345, 5.765, 7.362], [2.817, 8.261, 5.13], [10.775, 1.199, 7.699], [9.544, 3.27, 3.98], [8.392, 5.164, 0.07], [6.818, 6.994, 0.868], [3.179, 3.995, 1.237], [9.256, 5.995, 8.308], [1.168, 7.809, 7.856], [4.877, 8.208, 0.196], [7.482, 8.665, 8.969], [7.036, 6.681, 4.35], [2.415, 3.259, 7.102], [4.48, 2.406, 5.648], [3.463, 9.561, 9.222], [2.835, 7.107, 9.841], [4.876, 9.695, 4.318], [2.584, 0.768, 5.604], [5.784, 10.607, 8.997], [9.418, 0.371, 2.073], [0.726, 10.783, 3.603], [0.324, 7.332, 10.35], [6.845, 5.937, 9.043], [1.891, 1.753, 9.701], [0.665, 8.093, 3.927], [10.171, 9.512, 8.278], [5.496, 4.725, 6.388], [5.685, 4.675, 0.436], [8.496, 2.178, 0.379], [4.475, 9.707, 6.8], [9.341, 9.255, 3.752], [7.802, 10.433, 0.046], [2.295, 6.4, 3.096], [3.383, 1.642, 2.451], [4.988, 10.658, 1.777]], "Si": [[1.075, 0.369, 5.143], [9.967, 7.894, 4.365], [4.323, 8.75, 5.516], [5.82, 3.18, 6.041], [6.74, 3.474, 3.145], [4.376, 10.462, 8.214], [2.018, 5.093, 4.022], [9.955, 0.219, 8.702], [8.602, 3.496, 5.32], [2.354, 2.799, 2.032], [4.06, 8.117, 9.661], [7.303, 10.253, 9.33], [4.371, 3.778, 0.11], [4.28, 5.752, 6.048], [2.222, 7.937, 3.637], [2.674, 4.518, 8.167], [0.573, 1.898, 10.59], [7.051, 5.405, 0.986], [0.318, 3.278, 4.387], [0.102, 8.749, 7.06], [1.387, 6.866, 9.155], [4.804, 1.436, 1.64], [3.472, 2.069, 9.474], [8.229, 5.121, 9.267], [8.978, 0.622, 0.551], [8.909, 6.46, 6.761], [4.578, 9.444, 2.745], [6.666, 7.395, 8.34], [3.237, 1.909, 6.571], [7.949, 2.199, 7.927], [10.369, 10.038, 2.703]]}}, "structure_relaxed_by_dft": {"cubic_cell_side_angstrom": 10.834, "positions_angstrom": {"B": [[5.761, 7.786, 1.152], [6.515, 7.02, 5.576], [10.01, 5.497, 4.688], [10.31, 1.876, 6.593], [7.949, 6.044, 3.585], [0.176, 8.201, 0.493], [9.069, 2.974, 10.261]], "N": [[10.372, 0.542, 10.339], [9.936, 7.708, 6.101], [0.329, 1.902, 5.429], [9.388, 6.408, 3.688], [0.03, 9.042, 1.444], [7.003, 3.237, 4.803], [3.771, 1.187, 8.031], [9.015, 5.1, 5.735], [5.992, 2.397, 2.269], [8.272, 3.423, 9.1], [5.069, 7.23, 5.66], [8.999, 2.427, 6.583], [1.689, 3.521, 3.388], [4.522, 2.019, 0.007], [7.393, 4.967, 2.634], [7.302, 7.126, 6.759], [8.266, 0.581, 8.487], [0.515, 5.01, 4.862], [3.671, 3.812, 9.346]], "O": [[0.643, 9.935, 6.087], [6.465, 2.459, 7.341], [5.58, 8.215, 2.415], [10.435, 3.171, 10.234], [3.388, 5.073, 4.882], [5.08, 7.665, 8.495], [1.09, 2.114, 1.281], [1.332, 5.27, 8.783], [3.022, 8.927, 2.611], [3.335, 5.767, 7.352], [2.815, 8.266, 5.122], [10.774, 1.207, 7.709], [9.552, 3.279, 3.986], [8.406, 5.168, 0.068], [6.825, 6.99, 0.88], [3.189, 3.984, 1.239], [9.26, 6.003, 8.307], [1.165, 7.804, 7.855], [4.868, 8.185, 0.205], [7.475, 8.659, 8.975], [7.009, 6.646, 4.35], [2.411, 3.255, 7.099], [4.479, 2.405, 5.645], [3.456, 9.56, 9.236], [2.826, 7.094, 9.84], [4.869, 9.713, 4.318], [2.593, 0.76, 5.594], [5.775, 10.604, 9.018], [9.418, 0.385, 2.083], [0.728, 10.782, 3.604], [0.318, 7.326, 10.352], [6.844, 5.931, 9.041], [1.89, 1.771, 9.705], [0.665, 8.085, 3.916], [10.168, 9.513, 8.28], [5.498, 4.727, 6.378], [5.69, 4.677, 0.433], [8.482, 2.173, 0.381], [4.477, 9.704, 6.807], [9.339, 9.265, 3.754], [7.809, 10.424, 0.049], [2.307, 6.404, 3.073], [3.393, 1.625, 2.432], [5.002, 10.649, 1.759]], "Si": [[1.078, 0.368, 5.146], [9.963, 7.896, 4.355], [4.322, 8.756, 5.515], [5.823, 3.177, 6.04], [6.744, 3.468, 3.144], [4.373, 10.458, 8.221], [2.023, 5.101, 4.011], [9.955, 0.222, 8.707], [8.602, 3.501, 5.33], [2.362, 2.791, 2.038], [4.053, 8.109, 9.667], [7.299, 10.249, 9.332], [4.378, 3.778, 0.102], [4.282, 5.759, 6.043], [2.222, 7.94, 3.626], [2.67, 4.517, 8.161], [0.575, 1.9, 10.604], [7.061, 5.4, 0.985], [0.33, 3.282, 4.395], [0.097, 8.749, 7.058], [1.373, 6.858, 9.157], [4.815, 1.43, 1.625], [3.473, 2.072, 9.47], [8.233, 5.12, 9.262], [8.978, 0.621, 0.557], [8.907, 6.462, 6.758], [4.579, 9.454, 2.744], [6.66, 7.391, 8.335], [3.236, 1.905, 6.568], [7.949, 2.198, 7.935], [10.367, 10.044, 2.704]]}}, "notes_on_the_results": {"known_limit": "Over the 6 cells of amorphous Si₈₁B₁₉ oxynitride with 31% N, 9 of the 42 B atoms have only two neighbours. The learned potential's fast quench often leaves such atoms, so boron's coordination here, and the properties that depend on it, needn't be a real glass's."}, "run_times": ["melt and quench on the learned potential PET-MAD-S 1.6 (with VASP's single points, to correct its pressure), 6 runs (98 to 101 atoms): 2,831 to 6,245 s each on 4 vCPUs (AMD EPYC, Intel Xeon).", "r²SCAN+rVV10 relaxation in VASP, 6 runs (98 to 101 atoms): 183 to 441 s each on 16 vCPUs (AMD EPYC, Intel Xeon).", "r²SCAN response to a field in VASP, 4 runs (98 atoms): 1,190 to 1,614 s each on 16 vCPUs (AMD EPYC).", "r²SCAN+rVV10 force constants in VASP, 4 runs (98 atoms): 482 to 572 s each on 16 vCPUs (AMD EPYC, Intel Xeon).", "r²SCAN+rVV10 elastic constants in VASP, 6 runs (98 to 101 atoms): 541 to 1,002 s each on 16 vCPUs (AMD EPYC, Intel Xeon).", "HSE06 levels in VASP, 4 runs (98 atoms): 89 to 134 s each on 16 vCPUs (AMD EPYC, Intel Xeon).", "r²SCAN optical spectrum in VASP, 4 runs (98 atoms): 289 to 363 s each on 16 vCPUs (Intel Xeon).", "r²SCAN response to a field in VASP (again, by damped steps, as the Born charges had missed their sum rule) (98 atoms): 1,971 s on 16 vCPUs (Intel Xeon)."]}